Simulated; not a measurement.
{"formula": "Ca2Zn6Ge3", "space_group": "P-62m", "property": "electric field gradients and quadrupole couplings", "method": {"name": "r²SCAN", "program": "dft", "known_error": "In our tests on 74 crystals, 83 quadrupole couplings of various elements lay typically 10% from the measured ones, and within 25% four times in five, though small ones can be far off."}, "notes": ["The gradients are for atoms at rest. Vzz is the tensor's principal value of largest size. A coupling is the size of eQVzz/h, for the isotope's tabulated quadrupole moment Q (Stone, IAEA, INDC(NDS)-0833, 2021). A site's number counts its element's sites in the structure's order."], "caution": "Some of these results are doubtful; see the notes after them.", "structure": {"cell": {"a": 7.558, "c": 4.143}, "sites": [["Ca", "2c", "1/3", "2/3", 0], ["Zn", "3f", 0.1894, 0, 0], ["Zn", "3g", 0.7041, 0, 0.5], ["Ge", "3g", 0.3701, 0, 0.5]], "relaxed_in": "r²SCAN", "starting_structure": "a calculated one, made by putting other elements into a structure from the Materials Project or the Crystallography Open Database and relaxing it with the learned potential PET-OMat"}, "values": {"sites": {"Ca": {"Vzz_1e21_V_per_m2": -0.17, "asymmetry": 0.0, "isotope": "43Ca", "quadrupole_coupling_size_MHz": 0.169, "highest_NQR_line_MHz": 0.036}, "Zn1": {"Vzz_1e21_V_per_m2": -3.72, "asymmetry": 0.94, "Vzz_axis": "at right angles to c", "isotope": "67Zn", "quadrupole_coupling_size_MHz": 11.0, "highest_NQR_line_MHz": 2.93}, "Zn2": {"Vzz_1e21_V_per_m2": 3.47, "asymmetry": 0.93, "Vzz_axis": "along c", "isotope": "67Zn", "quadrupole_coupling_size_MHz": 10.2, "highest_NQR_line_MHz": 2.74}, "Ge": {"Vzz_1e21_V_per_m2": -4.27, "asymmetry": 0.63, "isotope": "73Ge", "quadrupole_coupling_size_MHz": 20.2, "highest_NQR_line_MHz": 3.26}}}, "ground_state": {"method": "r²SCAN", "program": "dft", "energy_above_hull_meV_per_atom": 0, "magnetic_order": "none"}, "notes_on_the_results": {"notes": ["At Ca and Ge, a coarser mesh of k-points may change the gradient by up to a quarter, or by 0.04 × 10²¹ V/m² where it is small.", "Where the asymmetry is near 1, Vzz's sign and axis say little."]}, "run_times": {"this_property": ["r²SCAN single point with electric field gradients (11 atoms, 1,215 k-points): 17 s on 16 vCPUs (AMD EPYC).", "r²SCAN single point with electric field gradients (11 atoms, 588 k-points): 31 s on 4 vCPUs (AMD EPYC).", "Together these used 6.6 vCPU-minutes."]}}